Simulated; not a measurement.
{"formula": "Cu2GeO3", "space_group": "Cc", "property": "Seebeck coefficient against doping and temperature", "of": {"carriers": "holes"}, "method": {"name": "Boltzmann equation at a constant relaxation time, on HSE06's bands with spin–orbit coupling", "program": "The DFT code and BoltzTraP2 26.3.1", "known_error": "In our tests on 16 doped crystals with gaps under 1 eV in r²SCAN, it missed 66 measured coefficients by 20 μV/K in the median, and nine in ten by under 70. Our tests had bands that were fitted to HSE06's levels at fewer k-points."}, "notes": ["Each mass is that of one parabolic band with as many holes and the same conductivity or Seebeck coefficient.", "While one sign of carrier conducts, the coefficient depends on how the relaxation time changes with energy, and not on its length. The second set of values has scattering in proportion to the density of states, which in doped crystals missed measurements by more, nearly always falling short, and sometimes had the wrong sign.", "Doping only moves the Fermi level in the static crystal's bands, which is crude at 10²¹ per cm³. Phonon drag and polarons are left out, and whether the crystal can be so doped or so heated isn't calculated.", "The remaining notes are on the crystal's structure and ground state.", "r²SCAN binds monovalent Cu in oxides too weakly against divalent Cu and the metal, by about 0.1 eV for each Cu atom in our test against measurement. So it makes Cu₂O unstable against CuO and Cu, though the real one is stable.", "r²SCAN puts Cu's and Ag's filled d levels too high, so such a compound's gap is typically 0.8 to 1.5 eV too narrow, and can close."], "caution": "Some of these results are doubtful; see the notes after them.", "values": {"net_doping_per_cm3": [1e+18, 1e+19, 1e+20, 1e+21], "seebeck_coefficient_microvolt_per_K": {"300 K": [699, 500, 302, 112], "600 K": [764, 566, 367, 173], "900 K": [797, 605, 407, 211]}, "seebeck_coefficient_with_scattering_by_density_of_states_microvolt_per_K": {"300 K": [685, 486, 288, 91], "600 K": [733, 534, 336, 135], "900 K": [630, 566, 369, 169]}, "seebeck_coefficient_by_axis_microvolt_per_K": {"best conducting": {"300 K": [703, 504, 306, 119], "600 K": [772, 573, 375, 181], "900 K": [804, 609, 411, 214]}, "second": {"300 K": [694, 495, 297, 103], "600 K": [751, 552, 354, 157], "900 K": [786, 593, 395, 198]}, "third": {"300 K": [728, 529, 333, 168], "600 K": [870, 672, 474, 286], "900 K": [823, 731, 534, 336]}}, "conductivity_over_relaxation_time_1e18_per_ohm_m_s": {"300 K": [0.0076, 0.076, 0.76, 7.0], "600 K": [0.0062, 0.062, 0.62, 5.7], "900 K": [0.0047, 0.047, 0.46, 4.3]}, "conductivity_over_relaxation_time_by_axis_1e18_per_ohm_m_s": {"best conducting": {"300 K": [0.012, 0.12, 1.2, 12], "600 K": [0.011, 0.11, 1.1, 9.9], "900 K": [0.0082, 0.082, 0.81, 7.6]}, "second": {"300 K": [0.01, 0.1, 1.0, 9.3], "600 K": [0.0079, 0.079, 0.78, 6.9], "900 K": [0.0056, 0.056, 0.55, 5.0]}, "third": {"300 K": [0.00015, 0.0015, 0.015, 0.16], "600 K": [0.00021, 0.0021, 0.021, 0.23], "900 K": [0.00028, 0.0027, 0.027, 0.29]}}, "undoped_seebeck_coefficient_microvolt_per_K": {"900 K": -731}, "undoped_seebeck_coefficient_with_scattering_by_density_of_states_microvolt_per_K": {"900 K": -857}, "undoped_seebeck_coefficient_by_axis_microvolt_per_K": {"best conducting": {"900 K": -712}, "second": {"900 K": -900}, "third": {"900 K": -572}}, "undoped_conductivity_over_relaxation_time_1e18_per_ohm_m_s": {"900 K": 0.00091}, "undoped_conductivity_over_relaxation_time_by_axis_1e18_per_ohm_m_s": {"best conducting": {"900 K": 0.0012}, "second": {"900 K": 0.00082}, "third": {"900 K": 0.00074}}, "undoped_carriers_of_each_sign_per_cm3": {"900 K": 1.7e+16}, "fermi_level_below_the_valence_band_top_eV": {"300 K": [-0.16, -0.1, -0.04, 0.05], "600 K": [-0.36, -0.24, -0.12, 0.02], "900 K": [-0.59, -0.41, -0.23, -0.04]}, "conductivity_mass_in_electron_masses": {"300 K": [3.7, 3.7, 3.7, 4.0], "600 K": [4.5, 4.5, 4.6, 5.0], "900 K": [6.0, 6.0, 6.1, 6.6]}, "seebeck_mass_in_electron_masses": {"300 K": [4.9, 4.9, 4.8, 4.1], "600 K": [4.1, 4.1, 4.0, 3.8], "900 K": [3.7, 3.7, 3.7, 3.5]}, "highest_power_factor_over_relaxation_time_1e10_W_per_m_K2_s": {"300 K": 10, "600 K": 17, "900 K": 19}, "doping_at_that_power_factor_per_cm3": {"300 K": 5e+20, "600 K": 9e+20, "900 K": 1e+21}, "seebeck_coefficient_at_that_power_factor_microvolt_per_K": {"300 K": 172, "600 K": 179, "900 K": 211}, "gap_of_these_bands_eV": 1.53}, "structure": {"cell": {"a": 5.486, "b": 10.647, "c": 5.364, "beta": 107.81}, "sites": [["Cu", "4a", 0, 0.1282, 0], ["Cu", "4a", 0.1721, 0.197, 0.6086], ["Ge", "4a", 0.556, 0.0827, 0.4561], ["O", "4a", 0.1832, 0.4618, 0.2957], ["O", "4a", 0.2072, 0.2769, 0.9268], ["O", "4a", 0.2228, 0.0807, 0.3657]], "relaxed_in": "r²SCAN", "starting_structure": "a calculated one from the Open Quantum Materials Database"}, "ground_state": {"method": "r²SCAN", "program": "dft", "energy_above_hull_meV_per_atom": 182, "magnetic_order": "none"}, "notes_on_the_results": {"notes": ["HSE06's levels were calculated at every k-point. A rough fit to them, from r²SCAN's bands, served only to choose the first of those k-points.", "The bands have a gap of 1.53 eV, against a gap of 0.32 eV in r²SCAN with spin–orbit coupling.", "Within 0.3 eV of their top, the valence bands have maxima at the zone-boundary point k = (0.5, 0.5, −0.5) (one valley), at Γ (one valley, 0.14 eV lower) and at a point near k = (0.18, 0.13, −0.18) (2 valleys, in one spin–orbit branch, 0.28 eV lower). Here k is in the reciprocal axes of the conventional cell. Valleys with a barrier of under 15 meV between them count as one. Where the coupling parts the spins, a valley that is named for a point may lie beside it. Where two bands cross, the interpolation can make the crossing look like a valley.", "The sums count the calculated bands' states within 1.2 eV of the band edges, with BoltzTraP2's limit on the Fermi function's argument (fd._FD_XMAX) set to 60. For the second set, our script finds the mean squared velocity at each energy in bins of 0.005 meV, on up to eight randomly shifted k-meshes.", "BoltzTraP2 interpolated the bands from 236 k-points that symmetry leaves distinct, and misses further points near the edges by about 1 meV. As a check, the sums were repeated with those further points in the interpolation, with other random shifts. That changes the given tables of Seebeck coefficients and conductivities by 1% or less, with a coefficient's size taken as at least 86 μV/K and at most 500.", "At 900 K and light doping, the undoped crystal's own electrons and holes shrink the second set's values. Those values then hang on the gap.", "The undoped values hang on the gap, and the coefficient above all on the assumption that electrons and holes have the same relaxation time. At 900 K they hold only for a perfect crystal, since a real one's defects can outnumber so few carriers. At 300 and 600 K so few carriers cross the gap that they aren't given.", "The values without an axis are for grains of all orientations side by side. In so low a symmetry the axes are the conductivity's principal ones, which are found anew at each doping and temperature. It can conduct under 5% as well along the third as it does at best, so the coefficient there is of little use.", "The highest power factor is sought among the dopings of 10¹⁷ to 10²¹ per cm³ that give the coefficient the carriers' own sign, and leave the Fermi level within 0.5 eV of the gap. At 900 K it is still rising at one of those limits.", "The remaining notes are on the crystal's structure and ground state.", "The crystal's relaxation moved far from the starting structure.", "Another structure of this formula, one built by analogy in space group P2_12_12_1, lies 12 meV per atom below the crystal."]}, "run_times": {"this_property": ["r²SCAN+SOC single point with band energies, 6 runs (12 atoms, 135 k-points): from 18 s (bands at 10 k-points) to 42 s (bands at 63 k-points) on 16 vCPUs, summing to 3.1 min.", "Gaussian-process model of a hybrid's correction to the bands, 4 runs: 2 to 5 s each on 4 vCPUs (Intel Xeon), summing to 11 s.", "HSE06+SOC single point with band energies, 7 runs (12 atoms, 3×3×3 k-mesh, light settings): from 2.5 min (bands at 12 k-points) to 24 min (bands at 86 k-points) on 16 vCPUs, summing to 89 min.", "BoltzTraP2, band interpolation and Boltzmann transport, 2 runs (12 atoms, 16 bands): 25 s (236 irreducible k-points) and 42 s (276 irreducible k-points) on 4 vCPUs (AMD EPYC).", "BoltzTraP2, band interpolation and search for valleys (12 atoms, 16 bands, 236 irreducible k-points): 4 s on 4 vCPUs (AMD EPYC).", "Together these used 25 vCPU-hours."]}}